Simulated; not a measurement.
{"formula": "MgFeTi(PO4)3", "space_group": "R3c", "property": "surface energy and band edges", "of": {"face": "(1 0 -1 7)", "terminations": ["Fe (out of MgFeTiPO4), with half a plane of O at 0.33 Å, O at 0.54 Å, half a plane of O at 0.80 Å, P at 1.19 Å, MgFeO2 (out of MgFeTiPO4) at 1.37 Å, 2 O at 1.71 Å, O at 1.90 Å, P at 1.99 Å, half a plane of O at 2.17 Å, half a plane of O at 2.30 Å, P at 2.55 Å, MgFePO4 (out of MgFeTiPO4) at 2.72 Å and 2 O at 3.07 Å beneath it as cut", "Ti (out of MgFeTiPO4), with half a plane of O at 0.36 Å, half a plane of O at 0.53 Å, O at 0.86 Å, TiPO2 (out of MgFeTiPO4) at 1.32 Å, 2 O at 1.72 Å, half a plane of O at 1.89 Å, P at 2.04 Å, O at 2.22 Å, half a plane of O at 2.31 Å, MgTiPO4 (out of MgFeTiPO4) at 2.68 Å and P at 2.84 Å beneath it as cut"]}, "method": {"name": "r²SCAN+U (U = 2.5 eV on Fe and 1.4 eV on Ti) on a slab", "program": "dft"}, "notes": ["The cut isn't flat, but goes round some atoms.", "The slab's two sides differ, so its energy and stress are their means, and any pair of numbers is in the order of the terminations.", "With a U, the d or f electrons at a face may have several states, and no other was sought.", "The slab is bare and stoichiometric. A learned potential (PET-OMat) chose its cut.", "The remaining notes are on the crystal's structure and ground state.", "In our tests on oxides, the gap in r²SCAN with a U missed measured ones by 0.5 eV on average, and was about as often too wide as too narrow.", "r²SCAN+U can choose the wrong magnetic order, or give one to a crystal that really has none."], "caution": "Some of these results are doubtful; see the notes after them.", "structure": {"cell": {"a": 8.553, "c": 20.486}, "sites": [["Mg", "6a", 0, 0, 0.0004], ["Fe", "6a", 0, 0, 0.1425], ["Ti", "6a", 0, 0, 0.3541], ["P", "18b", 0.0383, 0.3702, 0.4139], ["O", "18b", 0.0032, 0.1913, 0.8085], ["O", "18b", 0.0175, 0.1809, 0.4237], ["O", "18b", 0.1447, 0.463, 0.3535], ["O", "18b", 0.166, 0.4824, 0.7397]], "relaxed_in": "r²SCAN+U (U = 2.5 eV on Fe and 1.4 eV on Ti)", "starting_structure": "a calculated one from the Materials Project", "slab": {"atoms": 216, "thickness_A": 16.3, "surface_cell": {"a": 8.55, "b": 19.07, "gamma": 103.0}}}, "values": {"mean_surface_energy_J_per_m2": null, "ionisation_energy_eV": null, "electron_affinity_eV": null}, "ground_state": {"method": "r²SCAN+U", "program": "dft", "energy_above_hull_meV_per_atom": 3, "magnetic_order": "antiferromagnetic"}, "notes_on_the_results": {"notes": ["As cut, the slab has an electric field inside, from a polar cut or from charge that passes between its sides, and it wasn't relaxed. Another termination of this face needn't have one. Such a field tilts a slab's levels, and makes its energy depend on its thickness. So its figures are unreliable, and none is given as a value.", "The cut breaks 4.4 Fe–O (2.07 Å), 4.4 Mg–O (2.12 to 2.16 Å) and 4.4 Ti–O (2.05 Å) bonds per nm², for the two new faces together."], "on_the_method": {"known_error": "None applies, since it gives no value."}}, "run_times": {"this_property": ["The learned potential PET-OMat, first guess at the structure, which DFT may not use (36 atoms): 17 s on 4 vCPUs (AMD EPYC).", "The learned potential PET-OMat, screening and relaxations of candidate slabs, 10 runs: from 9 s (at most 96 atoms) to 25 min (at most 200 atoms, 11 faces) on 16 vCPUs, summing to 54 min.", "r²SCAN+U single point, 18 runs (spin-polarised): from 18 s (36 atoms, 36 k-points) to 43 min (216 atoms, 4 k-points, cell with vacuum) on 16 vCPUs, summing to 3.3 h.", "r²SCAN+U single point, 2 runs (36 atoms, 36 k-points, spin-polarised): 2.2 to 3.0 min each on 4 vCPUs.", "r²SCAN+U single point, 4 runs (spin-polarised, cell with vacuum): from 15 min (180 atoms, 28 k-points) to 43 min (180 atoms, 35 k-points) on 32 vCPUs, summing to 1.7 h.", "r²SCAN+U single point with band energies (36 atoms, 16 k-points, bands at 1 k-point, spin-polarised): 25 s on 4 vCPUs (Intel Xeon).", "HSE06 single point (36 atoms, 16 k-points, spin-polarised): 94 s on 16 vCPUs (Intel Xeon).", "Together these used 123 vCPU-hours.", "These runs were for 6 cuts of its faces together."]}}